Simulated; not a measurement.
{"formula": "HfTiTa2B4", "space_group": "Pmm2", "property": "orbital make-up of the electronic states", "method": {"name": "r²SCAN, with Löwdin's projections of the states", "program": "our DFT code", "known_error": "In our tests on 61 crystals, our DFT code and VASP agreed within 0.05 eV on a centre and 1 point on a share nine times in ten, but another choice of orbitals often changes a share by 10 to 60% of itself, and typically moves a centre by 0.1 eV, or by 0.3 for an early metal's d and 0.7 for a metal's p."}, "notes": ["Our DFT code projects the states on free atoms' orbitals, made orthogonal by Löwdin's method, and our own script averages over energy, so counts and shares are approximate.", "A shell's centre is the mean energy of the middle 80% of its filled states, over all its element's atoms, and its marks are the means around their 10% and 90% points. Its count includes its share of the bonds, so a formally empty shell has one too.", "Energies are from the Fermi level, and states are counted down to −17 eV. A shell may have gaps between its marks, so its centre is a mean and needn't be a level. Weight in a distant band can pull a mark far out, and the centre too.", "Densities of states are of both spins, and are converged to about 5%, except beside narrow peaks and in dips. Those at the Fermi level are averaged over about 0.1 eV, so beside a steep edge they take in its tail.", "The rest of the states lies in shells that aren't named, such as most elements' outer s, or in no orbital, as between the atoms. Most metals' empty p shells aren't projected on, so their neighbours' counts and shares take in part of that weight.", "These states are calculated without spin–orbit coupling, which would split Hf 5d and Ta 5d."], "structure": {"cell": {"a": 3.127, "b": 3.328, "c": 8.808}, "sites": [["Hf", "1a", 0, 0, 0], ["Ti", "1d", 0.5, 0.5, 0.2121], ["Ta", "1b", 0, 0.5, 0.4922], ["Ta", "1c", 0.5, 0, 0.7025], ["B", "1a", 0, 0, 0.2932], ["B", "1b", 0, 0.5, 0.7867], ["B", "1c", 0.5, 0, 0.4083], ["B", "1d", 0.5, 0.5, 0.8998]], "relaxed_in": "r²SCAN", "starting_structure": "a calculated one, made by putting other elements into a structure from the Materials Project or the Crystallography Open Database and relaxing it with the learned potential PET-OMat"}, "values": {"filled_shells": {"Hf 5d": {"electrons_per_atom": 3.0, "centre_eV": -2.49, "lower_mark_eV": -7.2, "upper_mark_eV": -0.3}, "Ti 3d": {"electrons_per_atom": 2.8, "centre_eV": -1.68, "lower_mark_eV": -5.3, "upper_mark_eV": -0.2}, "Ta 5d": {"electrons_per_atom": 3.9, "centre_eV": -3.08, "lower_mark_eV": -7.3, "upper_mark_eV": -0.8}, "B 2p": {"electrons_per_atom": 2.6, "centre_eV": -4.03, "lower_mark_eV": -8.3, "upper_mark_eV": -1.7}}, "states_at_the_fermi_level_per_eV_per_atom": 0.41, "mean_states_per_eV_per_atom_in_ranges_from_the_fermi_level": {"−1.5 to 0 eV": 0.4, "−0.3 to 0 eV": 0.42, "0 to 0.3 eV": 0.37, "0 to 1.5 eV": 0.26}, "shares_at_the_fermi_level_percent": {"Ta 5d": 34, "Ti 3d": 31, "Hf 5d": 21, "B 2p": 9, "the rest": 5}, "states_at_the_fermi_level_per_eV_per_atom_of_its_element": {"Hf 5d": 0.7, "Ti 3d": 1.01, "Ta 5d": 0.57, "B 2p": 0.076}}, "ground_state": {"method": "r²SCAN", "program": "our DFT code", "energy_above_hull_meV_per_atom": 27, "magnetic_order": "none"}, "notes_on_the_results": {"notes": ["Within 1.5 eV of the Fermi level the density of states, per eV and atom and averaged over about 0.1 eV, is highest (0.73) at −0.35 eV. It stays above half of that from −0.68 to +0.18 eV. Within 1.5 eV of the Fermi level it is lowest (0.15) at +0.70 eV."]}, "run_times": {"this_property": ["Our DFT code, r²SCAN single point with density of states (8 atoms, 484 k-points, 3,360-point k-mesh for the density of states): 35 s on 16 vCPUs (AMD EPYC)."]}}